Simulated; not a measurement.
{"formula": "CoRh", "space_group": "Pmma", "property": "magnetic ground state among collinear orders", "method": {"name": "r²SCAN", "program": "dft", "known_error": "On metals of V to Ni other than oxides and halides in our tests, it told rightly whether a magnet has a net moment or is an antiferromagnet in 82 of 96, made strong magnets' net moments 14% too large on average, and gave moments to 13 of 22 that have no magnetic order. Its competing phases and elements may have used any of our builds. Put on one zero, their energies agreed within 0.13 meV per atom in nine of ten, but about one magnetic run in fifty ended in another state."}, "notes": ["The moments are spins alone, and a site's is that within a sphere whose radius is about 0.4 of its atom's shortest bond.", "Moments that are too large can reverse the polarisation's sign, as they do in iron.", "r²SCAN puts the magnetic metals Cr, Fe and Co too low in energy beside many of their compounds, so one that has been made can seem unstable, most of all where that element is among its competing phases.", "In our tests r²SCAN made most magnetic metals' net moments too large, a few by over half. A weak moment can be several times too large, and even a large one may not be real."], "caution": "Some of these results are doubtful; see the notes after them.", "values": {"magnetic_order": "ferromagnetic", "kind_of_order_is_decided_in_this_method": true, "net_moment_μB_per_formula_unit": 2.93, "magnetisation_T": 1.36, "site_moments_μB": {"Co": 2.18, "Rh": 0.91}, "spin_polarisation_at_fermi_level_percent": -47, "list_of_orders": [{"order": "parallel spins", "energy_meV_per_magnetic_atom": 0}, {"order": "spins opposed in none of the Co–Rh pairs at 2.55 Å, none at 2.57 Å, all of the Rh–Rh pairs at 2.67 Å and all of the Co–Rh pairs at 2.67 Å (0.6 μB on Rh)", "energy_meV_per_magnetic_atom": 64}, {"order": "spins opposed in none of the Co–Rh pairs at 2.55 Å, none at 2.57 Å, all of the Rh–Rh pairs at 2.67 Å and all of the Co–Rh pairs at 2.67 Å (0.5 μB on Rh)", "energy_meV_per_magnetic_atom": 64}, {"order": "spins opposed in all of the Co–Rh pairs at 2.55 Å, none at 2.57 Å, none of the Rh–Rh pairs at 2.67 Å and none of the Co–Rh pairs at 2.67 Å (0.3 μB on Rh)", "energy_meV_per_magnetic_atom": 192}]}, "structure": {"cell": {"a": 4.187, "b": 2.677, "c": 4.486}, "sites": [["Co", "2e", 0.25, 0, 0.1672], ["Rh", "2f", 0.25, 0.5, 0.6835]], "relaxed_in": "r²SCAN", "starting_structure": "a calculated one from the Open Quantum Materials Database"}, "ground_state": {"method": "r²SCAN", "program": "dft", "energy_above_hull_meV_per_atom": 32}, "notes_on_the_results": {"notes": ["By their coarse meshes of k-points, the list's energies can be several meV off.", "The polarisation is averaged over about 0.1 eV, and is negative since it favours the minority spin.", "Another structure of this formula, one built by analogy with a form of FeRh, in space group Pm-3m, lies 11 meV per atom below the crystal.", "This is the lowest state found from 23 collinear starts. The list's distances and energies, per Co, are from rougher runs with fewer k-points, on the structure relaxed from parallel spins. With the two compared states relaxed and with the full k-points, the best other state lies 47 meV per Co higher. The list leaves out further states, from +175 up.", "The ground state leaves out spin–orbit coupling, which is strong on Rh, and can change or remove the moments, and with them the order and any gap."]}}